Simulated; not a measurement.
{"formula": "Sr2ZrNbO6", "space_group": "Fm-3m", "property": "magnetic ground state among collinear orders", "method": {"name": "r²SCAN", "program": "dft", "known_error": "On oxides and halides that come out as metals without a U in our tests, it told rightly whether a magnet has a net moment or is an antiferromagnet in 25 of 44, and gave moments to 32 of 38 that have no magnetic order. Its competing phases and elements may have used any of our builds. Put on one zero, their energies agreed within 0.13 meV per atom in nine of ten, but about one magnetic run in fifty ended in another state."}, "values": {"magnetic_order": "none", "kind_of_order_is_decided_in_this_method": true, "net_moment_μB_per_formula_unit": 0.0}, "structure": {"cell": {"a": 8.183}, "sites": [["Sr", "8c", 0.25, 0.25, 0.25], ["Zr", "4a", 0, 0, 0], ["Nb", "4b", 0.5, 0.5, 0.5], ["O", "24e", 0.2545, 0, 0]], "relaxed_in": "r²SCAN", "starting_structure": "a calculated one from the Alexandria database"}, "ground_state": {"method": "r²SCAN", "program": "dft", "energy_above_hull_meV_per_atom": 49}, "notes_on_the_results": {"notes": ["No lower state came from starting with parallel or opposed spins. The first, coarse run had moments, which died in the relaxation."]}}